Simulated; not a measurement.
{"formula": "Pt4AgZn8", "space_group": "Pmm2", "property": "electric field gradients and quadrupole couplings", "method": {"name": "r²SCAN", "program": "dft", "known_error": "These runs use's own PAW data, which differ from the ground state's."}, "notes": ["The gradients are for atoms at rest. Vzz is the tensor's principal value of largest size. A coupling is the size of eQVzz/h, for the isotope's tabulated quadrupole moment Q (Stone, IAEA, INDC(NDS)-0833, 2021). A site's number counts its element's sites in the structure's order.", "Spin–orbit coupling is left out, which can move the gradients at and beside Pt. In our tests it moved some heavy elements' by next to nothing, and Bi's in Bi₂Se₃ by over half."], "caution": "Some of these results are doubtful; see the notes after them.", "values": {"sites": {"Pt1": {"Vzz_1e21_V_per_m2": -25.4, "asymmetry": 0.05, "Vzz_axis": "along a (towards a neighbouring Pt)"}, "Pt2": {"Vzz_1e21_V_per_m2": -14.8, "asymmetry": 0.86, "Vzz_axis": "along a (towards a neighbouring Pt)"}, "Pt3": {"Vzz_1e21_V_per_m2": -11.0, "asymmetry": 0.1, "Vzz_axis": "along a (towards a neighbouring Pt)"}, "Pt4": {"Vzz_1e21_V_per_m2": -28.5, "asymmetry": 0.27, "Vzz_axis": "along a (towards a neighbouring Pt)"}, "Ag": {"Vzz_1e21_V_per_m2": -1.73, "asymmetry": 0.52}, "Zn1": {"Vzz_1e21_V_per_m2": 5.24, "asymmetry": 0.67, "isotope": "67Zn", "quadrupole_coupling_size_MHz": 15.4, "highest_NQR_line_MHz": 4.31}, "Zn2": {"Vzz_1e21_V_per_m2": 3.11, "asymmetry": 0.56, "isotope": "67Zn", "quadrupole_coupling_size_MHz": 9.18, "highest_NQR_line_MHz": 2.61}, "Zn3": {"Vzz_1e21_V_per_m2": -1.88, "asymmetry": 0.74, "isotope": "67Zn", "quadrupole_coupling_size_MHz": 5.54, "highest_NQR_line_MHz": 1.53}, "Zn4": {"Vzz_1e21_V_per_m2": 5.59, "asymmetry": 0.39, "isotope": "67Zn", "quadrupole_coupling_size_MHz": 16.5, "highest_NQR_line_MHz": 4.81}, "Zn5": {"Vzz_1e21_V_per_m2": -1.6, "asymmetry": 0.0, "isotope": "67Zn", "quadrupole_coupling_size_MHz": 4.71, "highest_NQR_line_MHz": 1.41}, "Zn6": {"Vzz_1e21_V_per_m2": -4.21, "asymmetry": 0.92, "isotope": "67Zn", "quadrupole_coupling_size_MHz": 12.4, "highest_NQR_line_MHz": 3.33}, "Zn7": {"Vzz_1e21_V_per_m2": -6.35, "asymmetry": 0.97, "isotope": "67Zn", "quadrupole_coupling_size_MHz": 18.7, "highest_NQR_line_MHz": 4.98}, "Zn8": {"Vzz_1e21_V_per_m2": 5.63, "asymmetry": 0.39, "isotope": "67Zn", "quadrupole_coupling_size_MHz": 16.6, "highest_NQR_line_MHz": 4.84}}}, "structure": {"cell": {"a": 2.796, "b": 4.277, "c": 16.151}, "sites": [["Pt", "1a", 0, 0, 0], ["Pt", "1b", 0, 0.5, 0.185], ["Pt", "1c", 0.5, 0, 0.4208], ["Pt", "1d", 0.5, 0.5, 0.6193], ["Ag", "1a", 0, 0, 0.7218], ["Zn", "1a", 0, 0, 0.2813], ["Zn", "1a", 0, 0, 0.5653], ["Zn", "1b", 0, 0.5, 0.476], ["Zn", "1b", 0, 0.5, 0.8155], ["Zn", "1c", 0.5, 0, 0.1378], ["Zn", "1c", 0.5, 0, 0.8667], ["Zn", "1d", 0.5, 0.5, 0.0289], ["Zn", "1d", 0.5, 0.5, 0.3263]], "relaxed_in": "r²SCAN", "starting_structure": "a calculated one from the Alexandria database"}, "ground_state": {"method": "r²SCAN", "program": "dft", "energy_above_hull_meV_per_atom": 93, "magnetic_order": "none"}, "notes_on_the_results": {"notes": ["At Pt3, a coarser mesh of k-points changes the gradient by 6%.", "By Löwdin's projections in the DFT code, Pt1's d orbitals hold 9.35 electrons, and dxy + dx²−y² − (dxz + dyz)/2 − dz² is +0.13, with z along the axis of Vzz; Pt2's d orbitals hold 9.33 electrons, and dxy + dx²−y² − (dxz + dyz)/2 − dz² is +0.09, with z along the axis of Vzz; Pt4's d orbitals hold 9.33 electrons, and dxy + dx²−y² − (dxz + dyz)/2 − dz² is +0.11, with z along the axis of Vzz. These counts move charge from anions to cations, so they compare only between sites with like neighbours, and to about 0.03 electron. A positive imbalance makes Vzz more positive, but uneven p orbitals, which aren't counted, often outweigh it.", "The gradient at Pt1, Pt2, Pt3 and Pt4 is what is left of large parts that cancel.", "At Ag, Zn1, Zn2, Zn3, Zn4, Zn5, Zn6, Zn7 and Zn8, a coarser mesh of k-points may change the gradient by up to a quarter, or by 0.04 × 10²¹ V/m² where it is small.", "We haven't compared a gradient at Pt1, Pt2, Pt3 and Pt4 with measurement, so the known error doesn't cover it.", "Where the asymmetry is near 1, Vzz's sign and axis say little."]}, "run_times": {"this_property": ["r²SCAN single point with electric field gradients (13 atoms, 990 k-points): 93 s on 4 vCPUs (Intel Xeon).", "r²SCAN single point with electric field gradients on a coarser k-mesh as a check (13 atoms, 432 k-points): 1.7 min on 4 vCPUs (Intel Xeon).", "r²SCAN single point (13 atoms, 432 k-points): 34 s on 16 vCPUs (Intel Xeon).", "Together these used 22 vCPU-minutes."]}}